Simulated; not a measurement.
{"formula": "Co2FeAl", "space_group": "Fm-3m", "property": "pair of antisites", "of": {"defect": "Al and Fe on each other's sites", "charge": 0}, "method": {"name": "r²SCAN supercell, relaxed in a fixed cell", "program": "dft", "known_error": "It wasn't checked against measurement; in seven tests a larger cell changed it by up to 0.34 eV, and may change it by more where the two atoms aren't neighbours or leave their sites."}, "notes": ["Two nearby atoms of unlike elements, from among Al, Co and Fe, were exchanged in a ferromagnetic supercell of 64 atoms that repeats every 9.8 Å, and all atoms were relaxed in the fixed cell.", "The remaining notes are on the crystal's structure and ground state.", "r²SCAN can give a metal moments that are too large, or that the real one lacks, and can choose the wrong order."], "structure": {"cell": {"a": 5.659}, "sites": [["Co", "8c", 0.25, 0.25, 0.25], ["Fe", "4a", 0, 0, 0], ["Al", "4b", 0.5, 0.5, 0.5]], "relaxed_in": "r²SCAN", "starting_structure": "a calculated one from the Materials Project"}, "values": {"energy_to_exchange_two_nearby_atoms_eV": 0.34}, "ground_state": {"method": "r²SCAN", "program": "dft", "energy_above_hull_meV_per_atom": 0, "magnetic_order": "ferromagnetic"}, "notes_on_the_results": {"notes": ["The cheapest pair is Al–Fe (2.83 Å), whose exchange takes 0.34 eV.", "The mean distance to the atoms that were nearest to each site goes from 2.45 to 2.42 Å with Fe on Al's site and from 2.45 to 2.47 Å with Al on Fe's site.", "The exchanged atoms' moments: Fe +3.0 μB, against +2.9 on its own site. Each is counted in a sphere whose size follows the atom's shortest bond, so part of a change can come from that. It changes the crystal's net moment by −0.15 μB.", "A learned potential (PET-OMat) gave DFT its first guesses, and found no other low minimum by pushing the atoms around this pair, leaving aside any in which it goes back. Also relaxed: Co–Fe (2.45 Å), 0.95 eV higher. A further pair was relaxed only with that potential, which puts Al–Co (2.45 Å) higher, though it can misrank them."]}, "run_times": {"this_property": ["The learned potential PET-OMat, relaxations of a supercell with an antisite pair (64 atoms, 3 defect positions): 21 s on 16 vCPUs (AMD EPYC).", "r²SCAN relaxation in a fixed cell, 3 runs (64 atoms, 3×3×3 k-mesh, spin-polarised): from 10 min (3 steps) to 18 min (4 steps) on 16 vCPUs (AMD EPYC), summing to 38 min.", "r²SCAN single point, 3 runs (64 atoms, spin-polarised): from 2.5 min (3×3×3 k-mesh) to 13 min (6×6×6 k-mesh) on 16 vCPUs (AMD EPYC), summing to 22 min.", "r²SCAN single point (64 atoms, 3×3×3 k-mesh, spin-polarised): 18 min on 32 vCPUs (Intel Xeon).", "r²SCAN single point, 2 runs (4 atoms, spin-polarised): 3 s (432 k-points) and 8 s (3,456 k-points) on 4 vCPUs (AMD EPYC).", "r²SCAN single point, with its SCF unconverged (64 atoms, 3×3×3 k-mesh, spin-polarised): 7.1 min on 16 vCPUs (AMD EPYC).", "Together these used 27 vCPU-hours.", "Its runs, timed or not, include those on the perfect crystal."]}}